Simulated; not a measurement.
{"formula": "K3ReS4", "space_group": "Cmc2_1", "property": "refractive index and optical absorption", "method": {"name": "r²SCAN+rVV10 by independent particles, moved to HSE06's gap, without excitons, local fields, phonons or spin–orbit coupling", "program": "dft", "known_error": "We have no test on magnets, and in our tests on 54 other crystals with direct gaps over 1.2 eV, it missed the refractive index measured below the gap by 3% on average."}, "notes": ["In a magnet one shift for all transitions is crude, and those within an ion's own shell, which colour many such crystals, are missing. If p, d or f levels of Re form a band edge, spin–orbit coupling mixes them, which can brighten a weak or forbidden transition, though not one that parity forbids.", "Spin–orbit coupling, which is left out, may change the gap and this spectrum.", "The onsets share the error of HSE06's gap. In our one test on a magnet of a 4d or 5d metal HSE06's gap was about 2 eV wider than the measured one, and in 44 magnetic insulators of 3d metals it missed by 0.7 eV on average.", "Coordinates of k are in the reciprocal axes of the conventional cell.", "The remaining notes are on the crystal's structure and ground state.", "Without a U, the gap in r²SCAN+rVV10 of a compound with moments on an open d shell can be several times too narrow.", "With spin–orbit coupling a gap in r²SCAN+rVV10 is usually too narrow, so it needn't be nearer the real one than the gap without.", "The magnetic orders were compared without spin–orbit coupling, which is strong on Re, and can change which is lowest.", "r²SCAN+rVV10 can choose the wrong magnetic order, or give one to a crystal that really has none."], "values": {"refractive_index_at_long_wavelengths": 2.27, "electronic_permittivity": 5.15, "refractive_index_at_589_nm": 1.47, "refractive_index_at_589_nm_by_polarisation": {"along a": 1.4, "along b": 1.48, "along c": 1.52}, "birefringence_at_long_wavelengths": 0.034, "birefringence_at_589_nm": 0.115, "abbe_number": null, "onset_of_direct_absorption_at_1_per_μm_eV": 1.86, "onset_above_band_gap_eV": 0.12, "onset_of_direct_absorption_at_10_per_μm_eV": 1.91, "direct_absorption_at_589_nm_per_μm": 18, "efficiency_of_an_ideal_solar_cell_0.5_μm_thick_by_direct_absorption_percent": 21.7}, "structure": {"cell": {"a": 10.431, "b": 11.22, "c": 7.547}, "sites": [["K", "4a", 0, 0.1948, 0], ["K", "8b", 0.2186, 0.4647, 0.0074], ["Re", "4a", 0, 0.2562, 0.5005], ["S", "4a", 0, 0.0776, 0.3717], ["S", "4a", 0, 0.3994, 0.2963], ["S", "8b", 0.1731, 0.2747, 0.6694]], "relaxed_in": "r²SCAN+rVV10", "starting_structure": "a calculated one from the Open Quantum Materials Database"}, "ground_state": {"method": "r²SCAN+rVV10", "program": "dft", "energy_above_hull_meV_per_atom": 27, "magnetic_order": "antiferromagnetic"}, "notes_on_the_results": {"notes": ["Every transition is moved up by 0.74 eV, which makes the least direct gap 1.82 eV, as in HSE06. The band gap in HSE06 is 1.73 eV, and without phonons nothing is absorbed between the two.", "The transition across r²SCAN+rVV10's least direct gap, at the zone-boundary point k = (0, 0, 0.5), is forbidden or nearly so: its Kane energy 2|p|²/m is under 0.01 eV. The first transition at that point whose mean Kane energy is 1 eV or more lies 2.60 eV higher. But absorption is strong just above that gap, so the transition across the least direct gap doesn't describe the edge.", "The polarisations' onsets lie close together: their spread, from where one reaches 1 per μm to where all do, is 0.02 eV.", "Up to 9 eV, the mean ε₂, smoothed by 0.1 eV, has 6 peaks, of which the lowest in energy and the most prominent are 6.1 at 2.0 eV, 8.0 at 4.5 eV, 5.5 at 5.5 eV and 6.6 at 7.3 eV.", "Light of 589 nm lies above the direct gap, so the index there is the real part of a complex one, which we haven't tested and which can change fast with the wavelength. The mean index doesn't rise from 656 nm to 486, where it is 3.55 and 1.98, so it has no Abbe number.", "Sunlight (AM1.5G) offers 21.6 mA/cm² above the band gap of 1.73 eV, of which a film 500 nm thick on a mirror, with no reflection at its front, absorbs 16.6 by direct transitions. With only the radiative loss of a perfect absorber with that gap, a film's efficiency would be 21.7%."]}, "run_times": {"this_property": ["HSE06 single point with band energies (16 atoms, 3×3×3 k-mesh, bands at 5 k-points, spin-polarised): 4.6 min on 16 vCPUs (Intel Xeon).", "r²SCAN+rVV10 single point with independent-particle optics (16 atoms, 96 k-points, 24-point k-mesh for the optics, 155 bands, k·p interpolation between the k-points, spin-polarised): 75 s on 16 vCPUs (Intel Xeon).", "r²SCAN+rVV10 single point with independent-particle optics (16 atoms, 96 k-points, 1 k-point for the optics, 35 empty bands, spin-polarised): 96 s on 16 vCPUs (Intel Xeon).", "Together these used 2.0 vCPU-hours."]}}